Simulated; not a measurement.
{"formula": "Ba8Sr2In", "space_group": "P-1", "property": "magnetic ground state among collinear orders", "method": {"name": "r²SCAN", "program": "dft", "known_error": "On metals with no moment on V to Ni or in an f shell in our tests, it told rightly whether a magnet has a net moment or is an antiferromagnet in 4 of 7, gave moments to 7 of 18 that have no magnetic order, and made weak magnets' moments several times too large. Its competing phases and elements may have used any of our builds. Put on one zero, their energies agreed within 0.13 meV per atom in nine of ten, but about one magnetic run in fifty ended in another state."}, "notes": ["The moments are spins alone, and a site's is that within a sphere whose radius is about 0.4 of its atom's shortest bond.", "A label such as Ba1 counts that element's sites, in the structure's order."], "caution": "Some of these results are doubtful; see the notes after them.", "values": {"magnetic_order": "antiferromagnetic", "kind_of_order_is_decided_in_this_method": true, "net_moment_μB_per_formula_unit": 0.0, "site_moments_μB": {"Ba1": [0.17, -0.17], "Ba2": [0.09, -0.09], "Sr": [0.05, -0.05], "In": [0.15, -0.15]}}, "structure": {"cell": {"a": 6.796, "b": 7.906, "c": 12.429, "alpha": 85.34, "beta": 74.61, "gamma": 89.62}, "sites": [["Ba", "2i", 0.0897, 0.6274, 0.8528], ["Ba", "2i", 0.1541, 0.1409, 0.7022], ["Ba", "2i", 0.331, 0.2015, 0.3154], ["Ba", "2i", 0.4584, 0.7683, 0.0822], ["Sr", "2i", 0.2566, 0.6667, 0.4834], ["In", "1a", 0, 0, 0]], "relaxed_in": "r²SCAN", "starting_structure": "a calculated one from the Alexandria database"}, "ground_state": {"method": "r²SCAN", "program": "dft", "energy_above_hull_meV_per_atom": 41}, "notes_on_the_results": {"notes": ["By their coarse meshes of k-points, the list's energies can be several meV off.", "The crystal's relaxation began in space group C2/m with 11 atoms in the primitive cell, and didn't keep that symmetry.", "Spins are opposed in all of the Ba1–In pairs at 3.56 Å and in all of the Ba2–In pairs at 3.65 Å. DFT often gives a metal weak moments that the real one lacks, so this one's may not be real.", "This is the lowest state found from 13 collinear starts. The list's distances and energies, per magnetic atom, are from rougher runs with fewer k-points, on the structure relaxed from parallel spins. With the two compared states relaxed and with the full k-points, this state lies 4.7 meV per magnetic atom below parallel spins. The list leaves out further states, from +31 up. The atoms that count as magnetic here are half of the Ba and all of the In."]}}